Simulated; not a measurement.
{"formula": "Cu2SnS3", "space_group": "Cc", "property": "the optical frequencies, with the atoms that move in each", "method": {"name": "lattice dynamics at Γ, starting from the crystal as relaxed in optB86b-vdW", "program": "VASP 6.6.1", "run_in": "optB86b-vdW", "as_run": ["VASP calculated the vibrations at Γ from displacements in optB86b-vdW, for the relaxed crystal."], "in_general": "The harmonic frequencies at the zone centre of the primitive cell are calculated in the ground state's own method and magnetic order, for a metal or an insulator. They leave out the longitudinal shift, anharmonicity and the rest of the zone, so they can't show that a crystal is stable. Against 15 or more crystals' measurements, r²SCAN's and HSE06's highest frequency was typically 2 or 3% off, more if soft. Our DFT code gives the force constants, or VASP the forces on displaced atoms, from which our own scripts take them. The scripts impose the crystal's symmetry and the acoustic sum rule, and find the modes."}, "notes": ["VASP calculated the vibrations at Γ from displacements in optB86b-vdW, for the relaxed crystal."], "values": {"lowest_optical_vibration_at_Γ_in_cm⁻¹": 52, "highest_vibration_at_Γ_without_the_longitudinal_shift_in_cm⁻¹": 337}, "structure": {"cell": {"a": 6.661, "b": 11.533, "c": 6.691, "beta": 109.68}, "sites": [["Cu", "4a", 0, 0.081, 0], ["Cu", "4a", 0.0115, 0.2482, 0.5], ["Sn", "4a", 0.0217, 0.4069, 0.0176], ["S", "4a", 0.3701, 0.0917, 0.1156], ["S", "4a", 0.3763, 0.2625, 0.6371], ["S", "4a", 0.4099, 0.4151, 0.1369]], "relaxed_in": "optB86b-vdW", "starting_structure": "a measured one from the Crystallography Open Database"}, "notes_on_the_results": {"notes": ["Optical vibrations at Γ in cm⁻¹, each with the element that has the largest share of its kinetic energy: 52 (49% Cu), 55 (49% Cu), 61 (75% Cu), 68 (60% Cu), 72 (47% Cu), 75 (61% Cu), 83 (60% Cu), 86 (61% Cu), 89 (53% Cu), 89 (51% Cu), 130 (75% Cu), 131 (50% Cu), 143 (83% Cu), 146 (91% Cu), 147 (81% Cu), 228 (78% S), 230 (79% S), 235 (73% S), 245 (77% S), 249 (80% S), 259 (95% S), 266 (89% S), 269 (87% S), 273 (94% S), 277 (83% S), 277 (93% S), 281 (88% S), 285 (87% S), 299 (97% S), 314 (86% S), 318 (87% S), 333 (81% S), 337 (82% S).", "Each element's frequency in cm⁻¹, if one of its atoms moved in every primitive cell, all in step, with the other atoms held, as a root mean square over sites and directions: Cu 129, Sn 154 and S 259. The root mean square of all the frequencies at Γ, with the three acoustic ones as zero, is 207 cm⁻¹."]}, "run_times": {"this_calculation": ["VASP, optB86b-vdW forces in one displaced cell for Γ phonons, 36 runs (12 atoms, 448 k-points): 9.3 to 22 min each on 16 vCPUs, summing to 8.1 h."]}}